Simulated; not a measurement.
{"formula": "LaNiIr2", "space_group": "R-3m", "property": "Bader charges", "method": {"name": "r²SCAN, with Bader's analysis of the density", "program": "our DFT code", "known_error": "In our tests on over 100 crystals, our DFT code's and VASP's mean charges of an element differed by 0.01 e in the median, and by about 0.3 e at most, in perchlorates, where our DFT code's match a calculation with all the electrons."}, "notes": ["Sites are numbered by element in the order of the structure's list, and are given only where an element's atoms differ by 0.05 e or more.", "A Bader charge is not an oxidation state: in a salt it's usually smaller, and in an alloy it also counts how the atoms share the space.", "Our own script averages the atoms' charges, and gives any maximum of the density on a bond between two like atoms of a non-metal or metalloid to those atoms.", "Electrons between the atoms, as in an electride, count as an atom's unless the density has a maximum there.", "The values leave out spin–orbit coupling."], "structure": {"cell": {"a": 5.355, "c": 25.125}, "sites": [["La", "3a", 0, 0, 0], ["La", "6c", 0, 0, 0.1401], ["Ni", "3b", 0, 0, 0.5], ["Ni", "6c", 0, 0, 0.3326], ["Ir", "18h", 0.1663, 0.8337, 0.4128]], "relaxed_in": "r²SCAN", "starting_structure": "a calculated one from the Alexandria database"}, "values": {"mean_charges_e": {"La": 1.51, "Ni": 0.01, "Ir": -0.76}, "charges_of_unlike_sites_e": {"La1": 1.63, "La2": 1.45, "Ni1": -0.13, "Ni2": 0.08}, "mean_basin_volumes_Å3": {"La": 18.9, "Ni": 12.0, "Ir": 19.2}}, "ground_state": {"method": "r²SCAN", "program": "our DFT code", "energy_above_hull_meV_per_atom": 10, "magnetic_order": "none"}, "run_times": {"this_property": ["Our DFT code, r²SCAN single point with Bader charges (12 atoms, 500 k-points): 44 s on 4 vCPUs (AMD EPYC)."]}}